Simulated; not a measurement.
{"formula": "Ag4Zn4Ga", "space_group": "I4/mmm", "property": "Bader charges", "method": {"name": "r²SCAN, with Bader's analysis of the density", "program": "our DFT code", "known_error": "In our tests on over 100 crystals, our DFT code's and VASP's mean charges of an element differed by 0.01 e in the median, and by about 0.3 e at most, in perchlorates, where our DFT code's match a calculation with all the electrons."}, "notes": ["A Bader charge is not an oxidation state: in a salt it's usually smaller, and in an alloy it also counts how the atoms share the space.", "Our own script averages the atoms' charges, and gives any maximum of the density on a bond between two like atoms of a non-metal or metalloid to those atoms.", "Electrons between the atoms, as in an electride, count as an atom's unless the density has a maximum there."], "structure": {"cell": {"a": 8.648, "c": 3.778}, "sites": [["Ag", "8h", 0.3342, 0.3342, 0], ["Zn", "8i", 0.3411, 0, 0], ["Ga", "2a", 0, 0, 0]], "relaxed_in": "r²SCAN", "starting_structure": "a calculated one from the Alexandria database"}, "values": {"mean_charges_e": {"Ag": -0.22, "Zn": 0.16, "Ga": 0.21}, "mean_basin_volumes_Å3": {"Ag": 17.5, "Zn": 14.0, "Ga": 15.1}}, "ground_state": {"method": "r²SCAN", "program": "our DFT code", "energy_above_hull_meV_per_atom": 54, "magnetic_order": "none"}, "run_times": {"this_property": ["Our DFT code, r²SCAN single point with Bader charges (9 atoms, 648 k-points): 21 s on 4 vCPUs (AMD EPYC)."]}}